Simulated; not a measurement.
{"fragment": "HCO", "formula": "CHO", "covered_by": "acac*, 3 in the cell, or 1.8 a nm²", "abbreviations": {"acac": "acetylacetonate, C5H7O2"}, "face": "Mo(321)", "about": "Part of a network of reactions for the thermal atomic layer deposition of Mo on itself. The slab was cut from the crystal at rev-vdW-DF2's lattice (a = 3.149 Å), and is 8.2 Å thick, with its lowest 45% of atoms held. It has narrow (110) terraces, between close-packed steps. In rev-vdW-DF2's tests of this slab with Cl, CO and an adatom, a finer k-mesh than the energies' moved an energy of adsorption by up to 0.02 eV (0.9%), a wider cell (where the site was the same) by 0.010 eV (0.5%), and more held layers by 0.007 eV (0.4%), where the percentages are of those energies' mean size.", "method": "Plane-wave PAW DFT in our DFT code. rev-vdW-DF2 made the structures and vibrations, from starts that learned potentials proposed, and r²SCAN+rVV10, optB88-vdW and RPBE are single points on those structures. optB88-vdW is close kin to rev-vdW-DF2, so their agreement shows little. RPBE has no dispersion, so it binds large fragments too weakly, to the slab and to each other. A star marks what is adsorbed. Energies are electronic, with no zero-point energy unless they say so. PET-MAD ran with D3 dispersion. The slab is Mo99, with its lowest 45 atoms held, in a cell of 1.67 nm² by 27.5 Å, with a dipole correction. Its k-mesh is 2×2 shifted for structures and 2×2 shifted for energies, which are extrapolated from a Gaussian smearing of 0.2 eV. Each energy had a search for lower electronic states. rev-vdW-DF2's also tested for a magnet, and the other methods have spin only where it found one. In a bond or a structure the slab's atoms are marked (s) and the layer's (l), and z is from the slab's highest atom under the layer alone. Atoms count as bonded within 1.22 times the sum of their covalent radii plus 0.1 Å, and hollows of different stacking aren't told apart. Wavenumbers are with the slab held still, so by the reduced mass the stretch of a bond to one of its atoms is too low, by up to about half where that atom is much the lighter. The layer is held still too, so the stretch of a heavy atom's bond to one of its light atoms can be several times too low. The layer's copies are spectators, and whatever the equation names is added to them. Every structure has that same count, which stay whole on the slab but are arranged anew, and its energy is taken against the layer alone, as its own search arranged it, which needn't be the lowest way. What is added can squeeze the spectators into the rest of a small cell, which can cost more than on a wide face at this coverage. Only a metal atom that is added, bare or in a complex, may bond to spectators, and not if one of its ligands is their like. Any other bond to one counts as another species, and so as another step. Whether such a layer would form, or last at a process's temperature, isn't tested here.", "the_layer_alone_in_rev-vdW-DF2": {"copies_by_their_bonds": {"C to 1 Mo; C to 2 Mo (×2); O to 2 Mo (×2)": 2, "O to 2 Mo (×2)": 1}}, "known_errors": ["Against 9 binding energies of H, O and small molecules on Ru, Rh and Ir, derived from measurements, the mean absolute error was 0.33 eV (29% of the mean size) in rev-vdW-DF2, 0.49 (43%) in r²SCAN+rVV10, 0.33 (29%) in optB88-vdW and 0.29 (25%) in RPBE. In rev-vdW-DF2, all of them were too strong. RPBE's error is mostly that of NH₃ and two alkanes, which it binds too weakly or not at all. In rev-vdW-DF2, 7 differences between them of over 0.2 eV (0.61 on average) were 25% off, and 100% had the right sign. So rev-vdW-DF2 missed our pass mark (0.2 eV and 25%, with differences under 50% off and 85% right in sign). Trends between faces are barely tested. No measured case had a halogen, a precursor or a large ligand, or was on Mo or a compound.", "That check is of clean faces. Among spectators only two values were checked, water's binding among O on Ru and CO's barrier to burning among O on Rh (with 0.44 of a layer, against the measured 0.5), and the mean absolute error was 0.18 eV (20% of the mean size) in rev-vdW-DF2, 0.33 (37%) in r²SCAN+rVV10, 0.18 (21%) in optB88-vdW and 0.27 (30%) in RPBE. These are too few for a pass.", "A lower arrangement may exist. A fragment that is no step's reactant has seldom had such a start.", "Of 161 random states and tops on covered faces, a search twice as long from another seed found one lower by over 0.1 eV for 29 (18%), by 1.12 eV at most, and only a higher one for 25. It found one for 1 of the 2 that had none.", "In 14 random cases with no spin in the narrower cells, VASP's r²SCAN+rVV10 gave the saddles' heights over their two ends within 0.008 eV of this program's on average (1.0% of their mean size), and 0.04 eV at worst."], "search": "The learned potential PET-MAD relaxed 65 starts, and then 32 changes to the lowest. Some were set aside, as it bonded to a spectator (6 starts); it broke up (4 starts). Another learned potential relaxed the lowest again. DFT relaxed 4 of the proposed structures.", "reaction": "CH4(g) + H2O(g) → HCO* + 2.5 H2(g)", "its_energy_eV": {"covered": {"rev-vdW-DF2": 0.17, "r²SCAN+rVV10": 0.19, "optB88-vdW": 0.14, "RPBE": 1.02, "range": "0.88 eV, 232% of their mean size (0.05 eV without RPBE)", "signs": "agree"}, "clean": {"rev-vdW-DF2": 0.19, "r²SCAN+rVV10": 0.21, "optB88-vdW": 0.16, "RPBE": 0.89}}, "rise_from_the_clean_face_eV": {"rev-vdW-DF2": -0.01, "r²SCAN+rVV10": -0.03, "optB88-vdW": -0.02, "RPBE": 0.14, "range": "0.17 eV, of values near zero (0.02 eV without RPBE)", "signs": "too near zero to tell"}, "in_rev-vdW-DF2": {"bonded": "C to 3 Mo; O to 2 Mo", "bonded_on_the_clean_face": "C to 3 Mo; O to 2 Mo", "bonds_to_the_slab_Å": {"C1–Mo(s)": [2.12, 2.32, 2.43], "O3–Mo(s)": [2.06, 2.18]}, "own_bonds_Å": {"C1–H2": 1.11, "C1–O3": 1.44}, "bader_charge_e": -1.21, "bader_charges_e": {"C1": -0.2, "H2": 0.04, "O3": -1.05}, "work_function_eV": {"the_layer_alone": 3.55, "with_it": 3.58}, "wavenumbers_cm-1": "174 294 315 420 471 607 827 1151 2908", "to_the_nearest_spectators_Å": ["O3–H(l) 2.49", "H2–H(l) 2.74", "H2–O(l) 4.44"], "structure_Å": "C1 0.00 0.00 0.86; H2 0.67 -0.33 1.67; O3 -0.98 0.91 1.38; Mo(s) 1.65 0.44 -0.87; Mo(s) -0.66 -1.06 -0.86; Mo(s) -0.18 2.10 -0.11; Mo(s) -2.62 0.67 -0.04; H(l) -2.13 0.68 3.58; H(l) 2.16 1.79 2.55; O(l) 2.78 -4.23 1.51"}, "notes": ["Some of the clean face's values are from a cell of another width."], "run_times": ["a search for a fragment's layers with the learned potential PET-MAD (225 atoms): 10,186 s on 16 vCPUs (AMD EPYC).", "anneals by molecular dynamics, and relaxations with a learned potential, and not DFT (141 atoms): 88 s on one shared H100.", "relaxations with a learned potential, and not DFT, 2 runs (141 to 144 atoms): 1 to 3 s each on one shared H100.", "rev-vdW-DF2 relaxation of a slab in our DFT code, 9 runs (141 to 144 atoms): 270 to 984 s each on 16 vCPUs (AMD EPYC, Intel Xeon).", "rev-vdW-DF2 single point on a slab in our DFT code, with a search for lower electronic states, 4 runs (141 to 144 atoms): 96 to 870 s each on 16 vCPUs (AMD EPYC, Intel Xeon).", "a search for a fragment's poses with the learned potential PET-MAD (102 atoms): 232 s on 16 vCPUs (AMD EPYC).", "a search for a fragment's poses among spectators with the learned potential PET-MAD (144 atoms): 984 s on 16 vCPUs (Intel Xeon).", "r²SCAN+rVV10 single point on a slab in our DFT code, with a search for lower electronic states, 2 runs (141 to 144 atoms): 347 to 513 s each on 16 vCPUs (AMD EPYC, Intel Xeon).", "optB88-vdW single point on a slab in our DFT code, with a search for lower electronic states, 2 runs (141 to 144 atoms): 79 to 267 s each on 16 vCPUs (AMD EPYC).", "RPBE single point on a slab in our DFT code, with a search for lower electronic states, 2 runs (141 to 144 atoms): 69 to 74 s each on 16 vCPUs (AMD EPYC).", "rev-vdW-DF2 force constants of an adsorbate by finite differences in our DFT code (144 atoms): 1,032 s on 16 vCPUs (Intel Xeon)."]}